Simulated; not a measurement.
{"formula": "KBa2PaO5", "space_group": "Immm", "property": "spin–orbit splittings at the band edges", "method": {"name": "r²SCAN with spin–orbit coupling", "program": "dft", "known_error": "In our tests on 11 semiconductors with no atom heavier than tellurium, r²SCAN's split-off energies were typically 5% under the measured ones (in Carrier and Wei, arXiv:cond-mat/0403409), while its gaps are usually too narrow, and its spin splittings have had only one test against measurement (Sakano et al., arXiv:1205.3005)."}, "notes": ["The bands, and so the gap, were made self-consistent with spin–orbit coupling, with no atom moved.", "The crystal has an inversion, which with time reversal keeps every level twofold, so no band's spins are split.", "Coordinates of k are in the reciprocal axes of the conventional cell.", "The remaining notes are on the crystal's structure and ground state.", "Few compounds of Pa have been made, so a missing competing phase is likelier than usual.", "Where empty 5f levels set the gap, that in r²SCAN can be far narrower than a hybrid functional's, and we haven't tested it against measurement.", "With spin–orbit coupling a gap in r²SCAN is usually too narrow, so it needn't be nearer the real one than the gap without."], "structure": {"cell": {"a": 4.412, "b": 6.548, "c": 12.514}, "sites": [["K", "2a", 0, 0, 0], ["Ba", "4j", 0.5, 0, 0.2745], ["Pa", "2c", 0.5, 0.5, 0], ["O", "2d", 0.5, 0, 0.5], ["O", "8l", 0, 0.2197, 0.3696]], "relaxed_in": "r²SCAN", "starting_structure": "a calculated one from the Alexandria database"}, "values": {"r²SCAN_gap_without_the_coupling_eV": 3.29, "r²SCAN_gap_with_the_coupling_eV": 3.01, "valence_top_at": "zone-boundary point k = (0, 0, 1)", "conduction_bottom_at": "near k = (0.31, 0, 0.98)", "valence_spin_splitting_meV": 0, "valence_spin_splitting_coefficient_α_eV_Å": 0, "conduction_spin_splitting_meV": 0, "conduction_spin_splitting_coefficient_α_eV_Å": 0}, "ground_state": {"method": "r²SCAN", "program": "dft", "energy_above_hull_meV_per_atom": 40, "magnetic_order": "none"}, "notes_on_the_results": {"notes": ["Without the coupling, the valence edge at the zone-boundary point k = (0, 0, 1) has three levels within 372 meV. With it, the second pair of levels there lies 298 meV lower than the first, and the third 733 meV lower. The closest fit to one threefold level has a split-off energy of 522 meV. That doesn't count as a value, since levels so far apart may be unrelated, and fit by chance.", "Without the coupling, the conduction edge isn't a threefold level that lies clear of the other bands, so it gets no split-off energy."]}, "run_times": {"this_property": ["r²SCAN+SOC single point with band energies (9 atoms, 48 k-points, with a search for the band edges over many further k-points): 14 s on 16 vCPUs (Intel Xeon)."]}}